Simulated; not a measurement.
{"property": "formation energy and charge levels of a defect in a 2D semiconductor or insulator", "host": "monolayer WSe₂ (2H) under 4% biaxial tension", "formula": "WSe2", "defect": "Sn on a site of W", "symbol": "Sn_W", "series": ["Atoms on a site of W, in monolayer WSe₂ under 4% biaxial tension, with what is put in changing", "Sn_W in monolayer WSe₂, with the biaxial strain changing"], "method": "Plane-wave PAW DFT in our DFT code, on a free-standing monolayer that repeats only in its plane, with no symmetry and no vibrations. r²SCAN+rVV10 made 61 rough relaxations in a cell of 48 sites at one k-point, from different sites, remade bonds, random moves and net spins, and from the lowest neutral shapes among 120 relaxations in a learned potential. The search had no starts from the learned potential PET-MAD. In 3,051 other cases its starts gave a neutral form over 0.1 eV (4% of a typical gap) below the other first starts' in 1.0%, and such a form of another defect in 2.4%. That test covered only neutral states. r²SCAN+rVV10 relaxed the lowest few at each charge in the main cell of 108 sites at Γ, and HSE06, which has no dispersion here, relaxed the lowest few of those, and each charge's shape at the next. r²SCAN+rVV10 also tried HSE06's lowest. rev-vdW-DF2 relaxed only r²SCAN+rVV10's lowest, or failing that HSE06's. Each of these three functionals has its own lattice, which is strained and held. Forces were brought under 0.025 eV/Å. The charges from −2 to +2 were tried. The screened hybrid is a single point on HSE06's structure. It is r²SCAN with a share of exact exchange that follows the sheet's calculated screening, from 6% at short range to 100% at long range. Spin–orbit coupling is only in the values that name it, which are single points with any moment along the normal. Each listed charge's lowest state in the main cell was tested by our DFT code's search for lower electronic states. A charged cell is corrected to a lone defect by our own form of the dielectric-slab correction (after Komsa and others, Phys. Rev. X 4, 031044), with r²SCAN+rVV10's static polarisabilities and the far atoms' potentials.", "lab_check_and_known_error": "This kind missed its lab check for levels, sites and ionisation energies, and passed it for the type of doping. The levels were measured by tunnelling in Mo and W dichalcogenides on substrates, while these sheets are free, and are themselves uncertain by 0.1 to 0.35 eV. With spin–orbit shifts added, HSE06's one-electron levels missed 21 measured depths by 0.30 eV on average (14% of the gap, against a mark of 10%), mostly by being shallower, and ordered 87% of clearly different pairs rightly. Its charge transition levels missed 12 by 0.29 eV (15%), the screened hybrid's by 0.27 (14%), and both ordered only 55% rightly. HSE06 had the measured type of doping in 24 of 26 cases, and the site, shape or spin in 10 of 14, some of them measured on thicker crystals, and two hosts' ionisation energies missed by 3% on average. Before doubtful measurements were set aside those were 25 of 29, 10 of 15 and, for three hosts, 6%. No formation energy was checked against a measurement. In r²SCAN+rVV10, and mostly in Mo and W dichalcogenides, a cell about twice as large moved formation energies and levels by 0.02 eV on average (under 1% of the mean energy or gap), though a shallow carrier's can move by 0.2. In that functional VASP repeated 49 formation energies to 0.02 eV on average (0.7% of their mean size), and 99 levels to under 0.01 eV (0.3% of the gap). In 59 cases from across this kind, a search with three times the starts found an HSE06 state that was over 0.1 eV lower (4% of a typical gap) at 10 of 195 charges, by up to 0.85 eV, though at none in a Mo or W dichalcogenide.", "definitions": "A defect counts as named while its guests stay near their sites and no other atom leaves its own by most of a bond. Other defects of the same atoms, such as swaps, weren't searched in full. Charge transition levels are thermodynamic, between the lowest shapes and spins found at each charge, and include the weakly screened energy of charging a sheet in vacuum. Of the band gaps, only the screened hybrid's and G₀W₀'s have that energy too, so a level just beyond another method's edge (a negative depth) can be inside a free sheet's gap. The screened hybrid's depths can be a few tenths of an eV too large, as its gap is mostly wider than G₀W₀'s and lacks spin–orbit coupling. A substrate or a dielectric would narrow the gap, and make donors and acceptors shallower. A carrier spreads over the cell if its mean weight on the outer half of the atoms is over 60% of that on all. A charge that is only such a carrier isn't counted, and a method that doesn't hold a charge has no value for its levels. A defect that is positive at mid-gap acts as a donor, and one that is negative as an acceptor, while a neutral one may still be a deep trap. There two charges are given where a level lies within 0.1 eV, and a neutral defect's spread carrier counts as given up. The screening length is 2π times the in-plane polarisability. One-electron levels are Kohn–Sham eigenvalues above that method's valence band, aligned by the far atoms with no charge correction. They're among the ten bands on either side of the last filled one, less those that spread over the cell. Without spin or spin–orbit coupling each holds two electrons. HSE06's solid reservoirs have r²SCAN+rVV10's cells, which are scaled to its own minimum unless they hold layers, chains or molecules. In a limit that is rich in one of the host's elements, the monolayer sets the other's, and no further compound is considered. A method in which the monolayer is unstable against its elements has no such limits. Heights count from the bent sheet, and nearest atoms are in Å from the defect's middle, with z along the normal. Moments are Hirshfeld's. A small v is a vacancy.", "notes": ["Sn_W(+1) is counted, in r²SCAN+rVV10 and the runs that start from it, with a net spin of 1 μB.", "Sn_W(+1) has another spin within 0.05 eV in HSE06, so its spin is undecided.", "Sn_W(0) has another spin within 0.05 eV in HSE06, so its spin is undecided.", "Sn_W(0) ended with other moments in r²SCAN+rVV10 with spin–orbit coupling than it started with.", "In r²SCAN+rVV10 the level to the charge +2 lies well inside the valence band, and isn't listed.", "In HSE06 the charge +1 is stable over less than 0.15 eV, which is within the method's error."], "host_values": {"lattice_constants_Å": {"HSE06": [3.419], "r²SCAN+rVV10": [3.431], "rev-vdW-DF2": [3.437]}, "bonds_in_HSE06_Å": {"W–Se": [2.55]}, "band_gap_eV": {"HSE06": 1.49, "screened hybrid": 1.95, "r²SCAN+rVV10": 1.12, "rev-vdW-DF2": 1.09, "r²SCAN+rVV10 with spin–orbit coupling": 0.96}, "valence_band_from_the_vacuum_eV": {"HSE06": -5.59, "screened hybrid": -5.85, "r²SCAN+rVV10": -5.4, "rev-vdW-DF2": -5.42, "r²SCAN+rVV10 with spin–orbit coupling": -5.26}, "static_screening_length_in_r²SCAN+rVV10_Å": 47.7, "formation_energy_eV_per_formula_unit": {"HSE06": -1.8, "r²SCAN+rVV10": -1.48, "rev-vdW-DF2": -1.35}}, "formation_energy_when_neutral_eV": {"from α-Sn and bcc W": {"HSE06": 3.05, "r²SCAN+rVV10": 2.69, "rev-vdW-DF2": 2.67}, "on the two limits": "They are lower bounds, since a guest's own compounds with the host's elements may form first, which can raise them by several eV.", "W-rich, with Sn from α-Sn": {"HSE06": 3.05, "r²SCAN+rVV10": 2.69, "rev-vdW-DF2": 2.67}, "Se-rich, with Sn from α-Sn": {"HSE06": 1.24, "r²SCAN+rVV10": 1.2, "rev-vdW-DF2": 1.31}}, "charge_with_the_Fermi_level_at_mid_gap": {"HSE06": "0", "screened hybrid": "0", "r²SCAN+rVV10": "0", "rev-vdW-DF2": "0"}, "charges_stable_within_the_gap": {"HSE06": [1, 0, -1], "screened hybrid": [1, 0, -1]}, "charge_transition_levels": [{"transition": "(+1/0)", "caution": "Some of these results are doubtful; see the notes after them.", "from_the_vacuum_eV": {"HSE06": -5.45, "screened hybrid": -5.46, "r²SCAN+rVV10": -5.49, "rev-vdW-DF2": -5.55, "r²SCAN+rVV10 with spin–orbit coupling": -5.45}, "above_the_valence_band_eV": {"HSE06": 0.14, "screened hybrid": 0.39, "r²SCAN+rVV10": -0.09, "rev-vdW-DF2": -0.13, "r²SCAN+rVV10 with spin–orbit coupling": -0.19}, "below_the_conduction_band_eV": {"HSE06": 1.34, "screened hybrid": 1.57, "r²SCAN+rVV10": 1.2, "rev-vdW-DF2": 1.22, "r²SCAN+rVV10 with spin–orbit coupling": 1.15}, "notes_on_the_results": {"caution": ["At the charge +1, r²SCAN+rVV10 has another shape or spin than HSE06, and rev-vdW-DF2 starts from that."]}}, {"transition": "(0/-1)", "from_the_vacuum_eV": {"HSE06": -4.7, "screened hybrid": -4.7, "r²SCAN+rVV10": -4.7, "rev-vdW-DF2": -4.72, "r²SCAN+rVV10 with spin–orbit coupling": -4.64}, "above_the_valence_band_eV": {"HSE06": 0.89, "screened hybrid": 1.14, "r²SCAN+rVV10": 0.7, "rev-vdW-DF2": 0.7, "r²SCAN+rVV10 with spin–orbit coupling": 0.62}, "below_the_conduction_band_eV": {"HSE06": 0.6, "screened hybrid": 0.81, "r²SCAN+rVV10": 0.42, "rev-vdW-DF2": 0.39, "r²SCAN+rVV10 with spin–orbit coupling": 0.34}}, {"transition": "(-1/-2)", "from_the_vacuum_eV": {"HSE06": -3.84, "screened hybrid": -3.87, "r²SCAN+rVV10": -3.89, "rev-vdW-DF2": -3.93, "r²SCAN+rVV10 with spin–orbit coupling": -3.84}, "above_the_valence_band_eV": {"HSE06": 1.75, "screened hybrid": 1.98, "r²SCAN+rVV10": 1.52, "rev-vdW-DF2": 1.49, "r²SCAN+rVV10 with spin–orbit coupling": 1.42}, "below_the_conduction_band_eV": {"HSE06": -0.27, "screened hybrid": -0.02, "r²SCAN+rVV10": -0.4, "rev-vdW-DF2": -0.4, "r²SCAN+rVV10 with spin–orbit coupling": -0.46}}], "agreement_of_the_methods": "HSE06, r²SCAN+rVV10 and rev-vdW-DF2 agree on the sign of the formation energy from the elements, and span 0.38 eV, or 12% of the largest. HSE06, screened hybrid, r²SCAN+rVV10 and rev-vdW-DF2 agree on its charge at mid-gap. From the vacuum, the 4 functionals' (+1/0) levels span 0.10 eV, or 7% of HSE06's gap. From the vacuum, the 4 functionals' (0/-1) levels span 0.02 eV, or 1% of HSE06's gap. From the vacuum, the 4 functionals' (-1/-2) levels span 0.09 eV, or 6% of HSE06's gap.", "states": [{"charge": 1, "method": "HSE06", "net_spin_μB": 3, "structure": "One Sn lies on a site of W, with 6 Se at 2.73 Å and 6 W at 3.60 Å.", "largest_moments_μB": ["W 0.40", "W 0.40", "W 0.40", "W 0.40", "W 0.40", "W 0.40", "Sn 0.12"], "Bader_charges_e": ["Sn +1.30"], "one_electron_levels_in_the_gap_eV": {"HSE06": ["1.14: up, empty, 81% on W, 18% on Se", "0.60: down, empty, 61% on W, 29% on Se, 11% on Sn", "0.86 (×2): down, empty, 66% on W, 31% on Se"], "r²SCAN+rVV10 with spin–orbit coupling": ["0.17: empty", "0.24: empty", "0.36: empty", "0.83: empty"]}, "charge_correction_eV": 0.67, "nearest_atoms": ["Sn 0.00 0.00 0.00", "Se 0.00 2.20 -1.62", "Se 1.90 -1.10 1.62", "Se 1.90 -1.10 -1.62", "Se 0.00 2.20 1.62", "Se -1.90 -1.10 1.62", "Se -1.90 -1.10 -1.62", "W 3.60 -0.04 0.00", "W 1.76 3.14 0.00", "W -1.84 -3.09 0.00", "W -1.76 3.14 0.00", "W 1.84 -3.09 0.00", "W -3.60 -0.05 0.00"], "next_states_found": [{"higher_by_eV": {"HSE06": 0.0}, "net_spin_μB": 1, "structure": "One Sn lies on a site of W, with 6 Se at 2.73 Å and 6 W at 3.59 (×4) and 3.61 (×2) Å. Its moments are opposed (a broken-symmetry state), so this isn't a true gap between multiplets."}]}, {"charge": 0, "method": "HSE06", "net_spin_μB": 2, "structure": "One Sn lies on a site of W, with 6 Se at 2.71 (×4) and 2.77 (×2) Å and 4 W at 3.58 Å.", "largest_moments_μB": ["W 0.43", "W 0.43", "W 0.40", "W 0.40", "Sn 0.06", "W 0.05", "W 0.05"], "Bader_charges_e": ["Sn +1.26"], "one_electron_levels_in_the_gap_eV": {"HSE06": ["0.05: up, filled, 71% on W, 28% on Se", "0.21: up, filled, 68% on W, 29% on Se", "1.25: up, empty, 80% on W, 19% on Se", "0.21: down, filled, 65% on W, 28% on Se, 6% on Sn", "0.83: down, empty, 64% on W, 30% on Se, 6% on Sn", "0.95: down, empty, 66% on W, 31% on Se"], "r²SCAN+rVV10 with spin–orbit coupling": ["0.06 (×2): filled", "0.35 (×2): empty"]}, "nearest_atoms": ["Sn 0.00 0.00 0.00", "Se 1.87 -1.13 1.61", "Se 1.87 -1.13 -1.61", "Se -1.87 -1.13 1.61", "Se -1.87 -1.13 -1.61", "Se 0.00 2.25 1.62", "Se 0.00 2.25 -1.62", "W 3.58 -0.07 0.00", "W -3.58 -0.07 0.00", "W 1.80 -3.11 0.00", "W -1.80 -3.11 0.00", "W -1.74 3.17 0.00", "W 1.75 3.17 0.00"], "next_states_found": [{"higher_by_eV": {"HSE06": 0.01}, "net_spin_μB": 0, "structure": "One Sn lies on a site of W, with 6 Se at 2.71 (×4) and 2.77 (×2) Å and 4 W at 3.58 Å. Its moments are opposed (a broken-symmetry state), so this isn't a true gap between multiplets."}, {"higher_by_eV": {"HSE06": 0.25}, "net_spin_μB": 0, "structure": "One Sn lies on a site of W, with 6 Se at 2.70 (×2) and 2.76 (×4) Å and 4 W at 3.56 (×2) and 3.61 (×2) Å."}]}, {"charge": -1, "method": "HSE06", "net_spin_μB": 1, "structure": "One Sn lies on a site of W, with 6 Se at 2.70 (×2) and 2.75 (×4) Å and 4 W at 3.58 (×2) and 3.60 (×2) Å.", "largest_moments_μB": ["W 0.45", "W 0.44", "W -0.28", "W 0.28", "W -0.28", "W 0.27", "W 0.06"], "Bader_charges_e": ["Sn +1.25"], "one_electron_levels_in_the_gap_eV": {"HSE06": ["0.03: up, filled, 67% on W, 27% on Se, 6% on Sn", "0.21: up, filled, 69% on W, 28% on Se", "0.36: up, filled, 69% on W, 29% on Se", "0.28 (×2): down, filled, 66% on W, 29% on Se, 5% on Sn", "1.08: down, empty, 65% on W, 31% on Se"], "r²SCAN+rVV10 with spin–orbit coupling": ["0.05: filled", "0.09: filled", "0.20: filled", "0.29: filled", "0.53: empty"]}, "charge_correction_eV": 0.68, "nearest_atoms": ["Sn 0.00 0.00 0.00", "Se 0.00 2.18 -1.60", "Se 0.00 2.17 1.60", "Se -1.93 -1.11 1.61", "Se 1.93 -1.11 1.61", "Se 1.93 -1.11 -1.61", "Se -1.94 -1.11 -1.61", "W 1.76 3.11 0.00", "W -1.76 3.11 0.00", "W 3.60 -0.03 0.00", "W -3.61 -0.03 0.00", "W -1.89 -3.08 0.00", "W 1.89 -3.08 0.00"]}, {"charge": -2, "method": "HSE06", "net_spin_μB": 0, "structure": "One Sn lies on a site of W, with 6 Se at 2.72 Å and 6 W at 3.59 Å.", "Bader_charges_e": ["Sn +1.29"], "one_electron_levels_in_the_gap_eV": {"HSE06": ["0.30: filled, 67% on W, 25% on Se, 8% on Sn", "0.52 (×2): filled, 67% on W, 31% on Se"], "r²SCAN+rVV10 with spin–orbit coupling": ["0.14 (×2): filled", "0.25 (×2): filled", "0.46 (×2): filled"]}, "charge_correction_eV": 2.74, "nearest_atoms": ["Sn 0.00 0.00 0.00", "Se 0.00 2.20 -1.60", "Se 0.00 2.20 1.60", "Se 1.90 -1.10 1.60", "Se 1.90 -1.10 -1.60", "Se -1.91 -1.10 1.60", "Se -1.91 -1.10 -1.60", "W 1.82 -3.09 0.00", "W 3.59 -0.03 0.00", "W -1.82 -3.09 0.00", "W 1.77 3.12 0.00", "W -1.77 3.13 0.00", "W -3.59 -0.03 0.00"]}], "run_times": ["r²SCAN+rVV10 single point in our DFT code (48 atoms): 34 s on 4 vCPUs (Intel Xeon).", "r²SCAN+rVV10 rough relaxations of the search, up to eight in turn, in our DFT code, 16 runs (48 atoms): 38 to 1,339 s each on 4 vCPUs (AMD EPYC 9755).", "relaxations with a learned potential, and not DFT (48 atoms): 5 s on one shared H100.", "r²SCAN+rVV10 single point in our DFT code, 6 runs (108 atoms): 76 to 234 s each on 16 vCPUs (AMD EPYC 9755, Intel Xeon, Intel Xeon 6975P-C, Intel Xeon Platinum 8488C).", "r²SCAN+rVV10 relaxation in our DFT code, 8 runs (108 atoms): 118 to 463 s each on 16 vCPUs (AMD EPYC 9755, Intel Xeon 6975P-C).", "HSE06 single point in our DFT code (108 atoms): 291 s on 16 vCPUs (AMD EPYC 9755).", "HSE06 relaxation in our DFT code, 8 runs (108 atoms): 14 to 39 s each on one H100.", "HSE06 search for a lower electronic state in our DFT code, 4 runs (108 atoms): 42 to 81 s each on one H100.", "r²SCAN+rVV10 search for a lower electronic state in our DFT code, 5 runs (108 atoms): 536 to 2,960 s each on 16 vCPUs (AMD EPYC 9755, Intel Xeon 6975P-C).", "screened hybrid single point in our DFT code (108 atoms): 25 s on one H100.", "screened hybrid single point with a search for a lower electronic state in our DFT code, 4 runs (108 atoms): 55 to 137 s each on one H100.", "rev-vdW-DF2 single point in our DFT code (108 atoms): 64 s on 16 vCPUs (Intel Xeon).", "rev-vdW-DF2 relaxation with a search for a lower electronic state in our DFT code, 4 runs (108 atoms): 123 to 443 s each on 16 vCPUs (AMD EPYC 9755, Intel Xeon 6975P-C).", "r²SCAN+rVV10 spin–orbit single point in our DFT code (108 atoms): 15 s on one H100.", "r²SCAN+rVV10 spin–orbit single point with a search for a lower electronic state in our DFT code, 4 runs (108 atoms): 26 to 192 s each on one H100."]}